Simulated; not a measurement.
{"material": "amorphous B₀.₈Dy₀.₂O₁.₅ on 4H-SiC", "family": "amorphous insulators on GaN and silicon carbide", "design": {"channel": "4H-SiC", "host": "B", "guest": "Dy", "share": 0.2, "nitrogen": 0}, "what": "one cell of amorphous B₀.₈Dy₀.₂O₁.₅", "formula": "Dy10B40O75", "method": "Quenched from the melt with the learned potential PET-MAD, which also gave the vibrations, and relaxed with its cell in r²SCAN (our DFT code). The gap with vibrations is from one snapshot, so its difference from the gap at rest is noisy. A gap is at Γ. It passes over one filled level for every 20 anions, and up to as many empty ones that are spread over fewer than ten atoms. The optical permittivity is from r²SCAN in VASP.", "check_against_measurements": {"summary": "Barriers for holes were compared with 18 photoemission values from three groups, mostly of simple oxides on GaN. A change of insulator within one group's values was 0.63 eV off, against 1.03 eV for predicting no change, but among the metal oxides alone it was hardly better than predicting no change. Barriers for electrons failed the same check (1.6 eV off, no better than no change), and oxynitrides, the interface's own dipole and the other properties are unchecked.", "properties": {"barrier for holes": {"bar": "missed, with an error in a change of 0.63 eV, where 0.5 was allowed and predicting no change gives 1.03", "least_change_taken_as_resolved": "0.65 eV"}}, "failed": {"barrier for electrons": "an error in a change of 1.63 eV, against a bar of 0.50 and 1.60 for predicting no change"}}, "known_limit": "Against 12 measured cases on GaN and SiC, ten of this method's conduction edges were within about 0.8 eV, as often high as low. MgO's was about 3 eV too low, and that of an oxide of Al and Ti 1.5 eV too high. So a change in the barrier for electrons between insulators was no better than predicting none. Where our DFT code holds a lanthanide's 4f shell in the core, it uses pslibrary's PAW files with an added f projector. That projector was set by agreement with VASP, so a repeat in VASP isn't wholly independent.", "caveats": ["The learned potential treated Dy as Y. DFT has Dy with its 4f shell in the core, so the edges leave out any 4f levels.", "By our own rule, a cell is partly crystallised if its cations' strongest Bragg peak is over half a perfect crystal's. Glassy ones have 0.15 to 0.4 of it, and some lie between.", "The hybrid's gaps of these glasses can miss those of real films by about 2 eV either way. Silica's is 9.9 eV against a measured 8.9 (Afanas'ev and Stesmans, 2000), and MgO's barriers on GaN are 2.3 eV for holes and 0.1 for electrons, against a measured 1.2 and 2.8 (Supardan and colleagues, 2019)."], "quench_ps": 13.8, "partly_crystallised": false, "density_g_cm3": 3.272, "optical_permittivity_zz": 2.416, "gap_ev": {"r2scan": 5.405, "hse06": 6.526, "dielectric_dependent_pbe0": 8.868, "dielectric_dependent_pbe0_with_vibrations": 8.759}, "cations": {"B": {"anions_around": 2.975, "median_bond_angstrom": 1.372}, "Dy": {"anions_around": 7.0, "median_bond_angstrom": 2.33}}, "largest_force_left_ev_angstrom": 0.034, "structure_from_learned_potential": {"lattice_angstrom": [[11.929, 0.0, 0.0], [0.0, 11.929, 0.0], [0.0, 0.0, 11.929]], "sites_fractional": [["B", 0.9499, 0.4674, 0.5449], ["O", 0.7191, 0.4702, 0.9609], ["O", 0.8733, 0.8791, 0.8191], ["O", 0.1134, 0.0058, 0.5297], ["B", 0.2932, 0.6061, 0.8922], ["B", 0.9987, 0.3701, 0.1073], ["O", 0.469, 0.0026, 0.8952], ["Dy", 0.7143, 0.1322, 0.3684], ["B", 0.4559, 0.6563, 0.2695], ["B", 0.9825, 0.9345, 0.3636], ["B", 0.4647, 0.542, 0.6132], ["O", 0.2812, 0.6745, 0.7996], ["O", 0.5959, 0.2091, 0.231], ["O", 0.0857, 0.3051, 0.7346], ["O", 0.9096, 0.3005, 0.0873], ["B", 0.7763, 0.5155, 0.0487], ["B", 0.0967, 0.6352, 0.332], ["O", 0.8982, 0.5156, 0.6324], ["B", 0.9024, 0.573, 0.3606], ["B", 0.9245, 0.5488, 0.7396], ["O", 0.5053, 0.9147, 0.0727], ["B", 0.9349, 0.0918, 0.2318], ["O", 0.029, 0.4013, 0.2163], ["O", 0.9922, 0.9142, 0.6642], ["O", 0.2913, 0.7276, 0.6108], ["O", 0.5272, 0.5634, 0.0814], ["O", 0.8073, 0.5805, 0.2993], ["Dy", 0.5637, 0.7403, 0.0273], ["O", 0.2606, 0.8899, 0.3657], ["O", 0.4272, 0.3521, 0.2312], ["Dy", 0.2199, 0.4613, 0.5093], ["O", 0.9579, 0.8977, 0.4673], ["O", 0.4411, 0.6181, 0.6956], ["B", 0.8314, 0.7162, 0.0246], ["O", 0.602, 0.0534, 0.5201], ["O", 0.4454, 0.9388, 0.4577], ["O", 0.5879, 0.9932, 0.3342], ["O", 0.0151, 0.6047, 0.7706], ["O", 0.2434, 0.104, 0.6309], ["B", 0.1749, 0.7147, 0.5739], ["B", 0.5326, 0.992, 0.996], ["O", 0.161, 0.2065, 0.0676], ["O", 0.4895, 0.7471, 0.2251], ["Dy", 0.3399, 0.1131, 0.7902], ["B", 0.3229, 0.3667, 0.2725], ["B", 0.6892, 0.8988, 0.6851], ["Dy", 0.498, 0.416, 0.4088], ["B", 0.0379, 0.9084, 0.5551], ["B", 0.7137, 0.2903, 0.5208], ["B", 0.6323, 0.1715, 0.0121], ["O", 0.9166, 0.4912, 0.4384], ["O", 0.1707, 0.7204, 0.3228], ["O", 0.1353, 0.6164, 0.5446], ["O", 0.6099, 0.9794, 0.7034], ["O", 0.0611, 0.0371, 0.0182], ["O", 0.1452, 0.706, 0.0584], ["B", 0.6507, 0.4335, 0.6641], ["O", 0.0703, 0.1945, 0.5692], ["O", 0.6659, 0.7891, 0.7095], ["B", 0.5434, 0.9915, 0.4396], ["B", 0.8886, 0.9068, 0.7066], ["O", 0.7441, 0.4679, 0.148], ["O", 0.9247, 0.7622, 0.9702], ["O", 0.9845, 0.65, 0.3362], ["O", 0.5166, 0.8174, 0.8453], ["B", 0.459, 0.9144, 0.8148], ["B", 0.2096, 0.7814, 0.0949], ["O", 0.2147, 0.53, 0.9168], ["B", 0.0913, 0.123, 0.0882], ["B", 0.1316, 0.4399, 0.2477], ["O", 0.7931, 0.9264, 0.6457], ["O", 0.4185, 0.5723, 0.3185], ["O", 0.0701, 0.8952, 0.3021], ["O", 0.8024, 0.2275, 0.4909], ["Dy", 0.5655, 0.378, 0.1075], ["O", 0.23, 0.3958, 0.2032], ["Dy", 0.231, 0.3556, 0.9991], ["O", 0.8488, 0.5206, 0.8249], ["B", 0.7414, 0.4894, 0.8473], ["B", 0.5004, 0.1607, 0.2246], ["O", 0.4107, 0.106, 0.2176], ["Dy", 0.0395, 0.5964, 0.9471], ["Dy", 0.413, 0.9215, 0.2542], ["O", 0.6275, 0.0573, 0.0098], ["O", 0.5663, 0.4835, 0.6007], ["B", 0.8277, 0.2244, 0.1082], ["O", 0.3861, 0.6254, 0.9609], ["B", 0.1662, 0.8376, 0.3327], ["B", 0.1133, 0.989, 0.925], ["O", 0.4867, 0.1318, 0.6708], ["B", 0.7283, 0.5091, 0.2588], ["O", 0.0357, 0.1172, 0.1932], ["B", 0.0596, 0.2935, 0.6237], ["O", 0.0591, 0.8873, 0.8963], ["O", 0.8357, 0.149, 0.1986], ["O", 0.2761, 0.8532, 0.1327], ["O", 0.0509, 0.4238, 0.0221], ["B", 0.2035, 0.3233, 0.7436], ["O", 0.3931, 0.5181, 0.5307], ["O", 0.0338, 0.386, 0.5547], ["B", 0.5632, 0.0621, 0.635], ["O", 0.2587, 0.2801, 0.8344], ["O", 0.5444, 0.2376, 0.9943], ["O", 0.309, 0.3581, 0.3845], ["O", 0.1304, 0.8185, 0.5576], ["B", 0.6094, 0.7531, 0.8033], ["O", 0.6408, 0.6722, 0.8714], ["O", 0.4027, 0.4286, 0.0129], ["O", 0.6345, 0.4738, 0.304], ["B", 0.9529, 0.85, 0.8955], ["O", 0.6599, 0.4607, 0.7743], ["O", 0.91, 0.0163, 0.3161], ["B", 0.1403, 0.1041, 0.5829], ["O", 0.7183, 0.3564, 0.6173], ["O", 0.6184, 0.2836, 0.4549], ["O", 0.7403, 0.7623, 0.0629], ["O", 0.2028, 0.0269, 0.873], ["B", 0.4351, 0.5362, 0.0188], ["O", 0.255, 0.3755, 0.6593], ["Dy", 0.2927, 0.9262, 0.5611], ["B", 0.339, 0.6737, 0.7024], ["O", 0.3842, 0.9265, 0.732], ["O", 0.7345, 0.2263, 0.0431], ["O", 0.1426, 0.5246, 0.3262], ["O", 0.8565, 0.5984, 0.0416]]}, "structure_after_r2scan": {"lattice_angstrom": [[11.379, 0.112, -0.083], [0.112, 12.124, -0.159], [-0.083, -0.159, 11.987]], "sites_fractional": [["B", 0.9286, 0.4715, 0.5532], ["O", 0.7123, 0.4962, 0.9546], ["O", 0.8841, 0.8804, 0.821], ["O", 0.1173, 0.0137, 0.5282], ["B", 0.2949, 0.5971, 0.8791], ["B", 0.9884, 0.3734, 0.0938], ["O", 0.4815, 0.9917, 0.8941], ["Dy", 0.7121, 0.1348, 0.3672], ["B", 0.5317, 0.6699, 0.294], ["B", 0.9726, 0.9487, 0.3658], ["B", 0.4697, 0.5485, 0.5978], ["O", 0.2815, 0.6639, 0.7885], ["O", 0.5748, 0.2009, 0.2356], ["O", 0.0828, 0.3074, 0.7402], ["O", 0.908, 0.2929, 0.0737], ["B", 0.7749, 0.5288, 0.0441], ["B", 0.0764, 0.64, 0.3424], ["O", 0.8744, 0.5307, 0.6346], ["B", 0.8809, 0.5732, 0.3715], ["B", 0.9104, 0.5743, 0.7372], ["O", 0.5039, 0.9143, 0.075], ["B", 0.934, 0.1039, 0.2334], ["O", 0.0081, 0.4157, 0.2022], ["O", 0.0034, 0.9258, 0.6663], ["O", 0.2872, 0.7354, 0.6091], ["O", 0.5219, 0.5664, 0.0934], ["O", 0.7849, 0.572, 0.3027], ["Dy", 0.5472, 0.7386, 0.0331], ["O", 0.2597, 0.8825, 0.3596], ["O", 0.4228, 0.3746, 0.2272], ["Dy", 0.206, 0.4608, 0.5107], ["O", 0.9451, 0.9219, 0.4701], ["O", 0.4512, 0.628, 0.6797], ["B", 0.8336, 0.7238, 0.0178], ["O", 0.6166, 0.0407, 0.5245], ["O", 0.4553, 0.9255, 0.4609], ["O", 0.5916, 0.991, 0.3361], ["O", 0.0198, 0.606, 0.7605], ["O", 0.2495, 0.1054, 0.6388], ["B", 0.1694, 0.7222, 0.5635], ["B", 0.5371, 0.9868, 0.9999], ["O", 0.165, 0.2136, 0.0714], ["O", 0.5411, 0.7558, 0.2363], ["Dy", 0.3528, 0.1139, 0.7969], ["B", 0.313, 0.3832, 0.2662], ["B", 0.6939, 0.8709, 0.6829], ["Dy", 0.5031, 0.4107, 0.4046], ["B", 0.0364, 0.9217, 0.5523], ["B", 0.7132, 0.2821, 0.5294], ["B", 0.6159, 0.1687, 0.0189], ["O", 0.9001, 0.4906, 0.4444], ["O", 0.1529, 0.7209, 0.3218], ["O", 0.1298, 0.6245, 0.5341], ["O", 0.6108, 0.9515, 0.6983], ["O", 0.0685, 0.0407, 0.0278], ["O", 0.1486, 0.6752, 0.0692], ["B", 0.6565, 0.4417, 0.6588], ["O", 0.0718, 0.2019, 0.5705], ["O", 0.6707, 0.7643, 0.7112], ["B", 0.5541, 0.9821, 0.4432], ["B", 0.8991, 0.9012, 0.7087], ["O", 0.7537, 0.4665, 0.1358], ["O", 0.9353, 0.7662, 0.9714], ["O", 0.9594, 0.656, 0.3574], ["O", 0.5176, 0.8052, 0.8459], ["B", 0.4627, 0.9056, 0.8148], ["B", 0.2324, 0.7326, 0.1048], ["O", 0.2149, 0.5223, 0.902], ["B", 0.0969, 0.1303, 0.0946], ["B", 0.1132, 0.4537, 0.2405], ["O", 0.8006, 0.895, 0.6429], ["O", 0.5194, 0.5907, 0.3556], ["O", 0.0581, 0.8989, 0.3043], ["O", 0.8049, 0.2176, 0.4984], ["Dy", 0.5672, 0.3737, 0.106], ["O", 0.2176, 0.413, 0.1956], ["Dy", 0.2314, 0.3555, 0.9927], ["O", 0.8312, 0.5833, 0.8241], ["B", 0.7112, 0.5493, 0.8446], ["B", 0.481, 0.146, 0.2285], ["O", 0.3898, 0.0895, 0.2246], ["Dy", 0.0329, 0.5914, 0.937], ["Dy", 0.4193, 0.9095, 0.2602], ["O", 0.6294, 0.0571, 0.0207], ["O", 0.5761, 0.4906, 0.5828], ["B", 0.8202, 0.229, 0.1055], ["O", 0.389, 0.62, 0.9524], ["B", 0.156, 0.8357, 0.3336], ["B", 0.1267, 0.9922, 0.9367], ["O", 0.5051, 0.1197, 0.6799], ["B", 0.733, 0.484, 0.2504], ["O", 0.0407, 0.1264, 0.1997], ["B", 0.0516, 0.2976, 0.6298], ["O", 0.0758, 0.8899, 0.9065], ["O", 0.8303, 0.1596, 0.1963], ["O", 0.3201, 0.7877, 0.1367], ["O", 0.0423, 0.4218, 0.0088], ["B", 0.2063, 0.3227, 0.7412], ["O", 0.3859, 0.519, 0.524], ["O", 0.015, 0.3892, 0.5674], ["B", 0.5765, 0.0448, 0.638], ["O", 0.2695, 0.2813, 0.8296], ["O", 0.5164, 0.2247, 0.0007], ["O", 0.2981, 0.3687, 0.3765], ["O", 0.1245, 0.8243, 0.5388], ["B", 0.605, 0.7356, 0.799], ["O", 0.6292, 0.6486, 0.8638], ["O", 0.4075, 0.4298, 0.0063], ["O", 0.6566, 0.4131, 0.2877], ["B", 0.9657, 0.852, 0.9], ["O", 0.6613, 0.477, 0.7645], ["O", 0.9032, 0.0334, 0.3164], ["B", 0.144, 0.1109, 0.5855], ["O", 0.7215, 0.3539, 0.6209], ["O", 0.6104, 0.2737, 0.4652], ["O", 0.732, 0.7719, 0.0373], ["O", 0.2196, 0.0315, 0.8886], ["B", 0.4362, 0.536, 0.0192], ["O", 0.253, 0.3718, 0.6543], ["Dy", 0.2961, 0.9254, 0.5627], ["B", 0.3406, 0.6759, 0.6934], ["O", 0.3835, 0.9205, 0.7335], ["O", 0.7151, 0.2355, 0.049], ["O", 0.1218, 0.5297, 0.3273], ["O", 0.8579, 0.6116, 0.0487]]}, "run_times": ["r²SCAN and HSE06 on the channel's crystal in our DFT code (8 atoms): 8 s on 16 vCPUs (Intel Xeon).", "melt, quench and vibrations of the glass with PET-MAD, 6 runs (125 atoms): 2,394 to 2,657 s each on 4 vCPUs (AMD EPYC).", "r²SCAN relaxation of the glass in our DFT code, 6 runs (125 atoms): 428 to 557 s each on 16 vCPUs (AMD EPYC, Intel Xeon).", "levels of the glass in our DFT code, once with HSE06 and twice with dielectric-dependent PBE0, 6 runs (125 atoms): 253 to 632 s each on 16 vCPUs (AMD EPYC, Intel Xeon).", "melt and quench of the insulator on the channel with PET-MAD, 10 runs (295 atoms): 1,075 to 2,042 s each on 16 vCPUs (AMD EPYC, Intel Xeon).", "r²SCAN relaxation of the stack in our DFT code, 10 runs (391 atoms): 254 to 559 s each on 16 vCPUs (AMD EPYC, Intel Xeon)."]}